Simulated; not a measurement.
{"reaction": "[Ce(C₆H₄O₂)₂(H₂O)₄]⁻ + C₆H₄O₂²⁻ ⇌ [Ce(C₆H₄O₂)₂(C₆H₅O₂)(OH)]³⁻ + 3 H₂O", "what": "Binding of C₆H₄O₂²⁻, to give Ce(III) with 3 × catecholate, at a net charge of −3", "ligand": {"name": "catecholate", "as_a_neutral_molecule": "C₆H₆O₂", "SMILES_without_its_movable_protons,_and_with_its_donors_numbered": "[O-:1]c1ccccc1[O-:2]"}, "about": "An equilibrium in water at 25 °C and infinite dilution, of the sort that decides what wet etches, cleans and polishes dissolve and keep in solution. A complex here has one central atom, and is given in its lowest form found, with whatever number of bound waters that has. Ions and ligands are crossed to fill series, so many of these species would really precipitate, polymerise or react further, or form too slowly to be seen, and none of that is considered.", "series": ["Binding of C₆H₄O₂²⁻, to give M(III) with 3 × catecholate, at a net charge of −3", "Binding of L, with a charge of −2, to give Ce(III) with 3 × L, at a net charge of −3", "Binding of C₆H₄O₂²⁻, to give Ce(III) with n × catecholate, at a net charge of +3 − 2n"], "method": {"solvent": "There are two models of the water, both inside a continuum. The fuller one gives each solute 12 explicit outer waters, beyond any that are bound to its centre. The other has no outer waters. The continuum has no hydrogen bonds, and hydrates small or highly charged ions too weakly, so without outer waters a reaction that neutralises charge is often too favourable by many powers of ten.", "structures": "The learned potential OrbMol-v2, with a cheap continuum and corrections from DFT, searched the number of bound waters, the donors, the protons' places, the shape and the conformation. The lowest forms were then relaxed in B3LYP-D4 by PySCF, in C-PCM water with SMD's radii, with def2-SVP on H to F, def2-TZVP on heavier atoms (less the main groups' f functions), and diffuse functions on N, chalcogens and halogens. They were ranked by their free energy in ωB97M-V, the main method, less 8 kJ/mol for each bound water, which is our estimate of its gain from outer waters. The lowest was given outer waters, as were any close second and any likely form with one or two more bound waters, which may last only among outer ones. The lowest of those was then taken, by that method and the potential's vibrations, or by DFT's own where those were in doubt. It's used in every method. The model with no outer waters uses the form from which that cluster was begun, which needn't be its own lowest. Except under its clusters, a species is described below as it is with no outer waters.", "outer_waters": "The learned potential searched about 250 arrangements of the outer waters on that form, and B3LYP-D4 relaxed the whole of the likeliest cluster in which the solute keeps its protons and ligands. Its vibrations are from one-sided differences of DFT's forces, less the potential's estimate of their anharmonic error. A solute X has the chemical potential of X(H₂O)₁₂, less that of (H₂O)₁₂ at a twelfth of the liquid's concentration. One minimum so stands for the liquid's many arrangements. Bound waters may come off as it relaxes, which leaves more than 12 outer ones, and those further ones are subtracted at water's own chemical potential. The solute's conformation isn't searched again among the waters, so it may keep an inner hydrogen bond that they would really open. A free ligand, or an ion with only water's ligands, usually has the mean of two or three independent searches. Any CCSD(T) value with outer waters is ωB97M-V's, plus what CCSD(T) changes in the reaction without them, in which each proton is for this counted as H₃O⁺ less H₂O. There is none if a species has another form among the waters.", "free_energies": "All methods share the terms for nuclear motion: a rigid rotor with B3LYP-D4's unscaled harmonic vibrations, from differences of its forces, with Grimme's free-rotor entropy for modes under about 100 cm⁻¹. Small imaginary wavenumbers, which waters' nearly free turns often give, count as real. The terms include the spin's multiplicity and the symmetry number, which for a complex and its clusters is that of its donors on the nearest ideal polyhedron, halved if it's chiral and its ligand isn't. A linear complex has the whole molecule's, if that is larger. Other forms, conformers and orbital degeneracy aren't counted. Solutes are at 1 mol/L, and water is the pure liquid.", "stand_ins": "So it searched again, with a closed-shell element standing in for the centre, for the forms and outer waters of [Ce(C₆H₄O₂)₂(H₂O)₄]⁻, and for the forms and outer waters of [Ce(C₆H₄O₂)₂(C₆H₅O₂)(OH)]³⁻. DFT relaxed both results with the real element, and the second was taken if it was clearly lower or a new form.", "energies": "Final energies are single points by PySCF, in the def2-TZVPD basis with density fitting, in SMD's continuum of water at 25 °C, with SMD18's radii for Br and I and at least 2 Å for each metal. Elements past Kr have def2's scalar-relativistic core potentials, and there is no other relativity, no spin–orbit coupling and no counterpoise correction. The second continuum is C-PCM, with 1.2 times the van der Waals radii (1.32 Å for H, and at least 2.4 Å for metals) and no surface tensions. The values in a vacuum are on the same structures. There most ions with two or more negative charges don't bind their last electrons, which only the basis holds in. Ce has def2-TZVP, with no diffuse functions. Open shells are unrestricted. Several fillings of the centre's open shell were tried where its levels lie close. ", "water": "With outer waters, a water molecule's chemical potential is the step from (H₂O)₁₂ to (H₂O)₁₃, by the means of about 16 searches of each. Without them, it's that of one molecule in the continuum, at 55.34 mol/L.", "properties": "Charges, spins and Wiberg's bond orders are of ωB97M-V's orbitals in SMD, in intrinsic atomic orbitals that are built on the free atoms' Hartree–Fock orbitals. The frontier levels are that calculation's too, where the lowest empty one is often a diffuse state, and the dipole is about the centre of mass.", "tests": "Of 464 species that were searched again with twice the starts, 13 came out over 14 kJ/mol lower with outer waters, which is 2.5 powers of ten in a constant, and 13 as much higher. The largest fall was 25 kJ/mol. Of 925 searches of outer waters on ions that had several, 1 ended over 25 kJ/mol above their middle one, or the lower of two. Such a stray is left out, but wouldn't be noticed in a complex with a ligand, which nearly always has only one. In 189 reactions with no outer waters, ωB97M-V/def2-QZVPPD was 2.9 kJ/mol from the main method on average (4.2% of their free energies' mean size). In 189 reactions with no outer waters, ωB97M-V by Psi4 was 0.9 kJ/mol from the main method on average (1.3% of their free energies' mean size).", "runs": "The runs below include those on rival forms, whose warnings needn't apply to the forms that are used."}, "no_value_with_outer_waters": "Its largest cluster's integrals wouldn't fit in the memory of the machines that were used.", "results": [{"model": "with no outer waters", "equation": "[Ce(C₆H₄O₂)₂(H₂O)₄]⁻ + C₆H₄O₂²⁻ ⇌ [Ce(C₆H₄O₂)₂(C₆H₅O₂)(OH)]³⁻ + 3 H₂O", "known_error": "Against 553 binding constants that were measured, or follow from measured constants, ωB97M-V's values with no outer waters were 9.3 powers of ten off on average (185% of their mean size), with a mean error of +9.3. The other methods' average misses were: PBE0-D3(BJ) 10.0, r²SCAN-D4 10.1, LC-ωPBE-D3(BJ) 10.4, CCSD(T) 9.1 (on 188). Between like-charged cases that differ only in the ion or the ligand, the 2741 changes were off by 121% of their measured mean size, and 93% of the 1754 of a power of ten or more had the right sign. Within one oxidation state, the 2708 changes were off by 120% of their measured mean size, and 93% of the 1736 of a power of ten or more had the right sign. The check of ωB97M-V, whose marks were 2 powers of ten, 50% and 85%, was missed. For the 172 with a ligand that we class, like this one, as binding by two donors, the mean error was +9.8, with a standard deviation of 4.6. For the 3 with this case's charges, the mean error was +9.1. For the 12 with this ion, the mean error was +8.8, with a standard deviation of 4.4. For the 9 with this ligand, the mean error was +15.7, with a standard deviation of 6.3.", "log₁₀ K of binding": {"ωB97M-V": 14.1, "PBE0-D3(BJ)": 12.9, "r²SCAN-D4": 12.8, "LC-ωPBE-D3(BJ)": 15.0}, "agreement": "The 4 methods agree in sign, and span 2.2, or 16% of ωB97M-V's value. They share the structures and the model of the water, whose errors aren't in that spread.", "in_another_continuum": {"ωB97M-V in C-PCM": 18.1}}], "free_energy's_parts_kJ_per_mol": {"ωB97M-V energy in a vacuum": 221.1, "ωB97M-V SMD solvation": -264.0, "B3LYP-D4 nuclear motion, with spin and symmetry": -37.7, "total with no outer waters": -80.6}, "species": [{"species": "[Ce(C₆H₄O₂)₂(H₂O)₄]⁻", "spin": "doublet", "spins_tried": ["doublet"], "ωB97M-V_⟨S²⟩": 0.751, "coordination_number": 8, "shape": "distorted dodecahedral", "bonds_to_the_centre": [{"donor": "phenolic O of C₆H₄O₂", "B3LYP-D4_lengths_Å": [2.338, 2.341, 2.493, 2.499], "ωB97M-V_bond_orders": [0.6, 0.59, 0.41, 0.4]}, {"donor": "H₂O", "B3LYP-D4_lengths_Å": [2.683, 2.69, 2.829, 2.843], "ωB97M-V_bond_orders": [0.23, 0.23, 0.17, 0.17]}], "ωB97M-V_charges_e": {"Ce": 1.33, "C₆H₄O₂, on average": -1.29, "H₂O, on average": 0.07}, "ωB97M-V_spin_on_the_centre": 1.01, "most_positive_proton": {"on": "O", "ωB97M-V_charge_e": 0.421, "B3LYP-D4_bond_length_Å": 0.97}, "ωB97M-V_levels_eV": {"highest filled": -7.055, "lowest empty": 0.542}, "ωB97M-V_dipole_D": 10.22, "ωB97M-V_SMD_solvation_energy_kJ_per_mol": -318.6, "B3LYP-D4_zero_point_energy_kJ_per_mol": 699.4, "symmetry_number": 1.0, "searched": {"relaxations by the learned potential": 672, "constitutions ranked by DFT": 104, "forms that DFT began to relax": 30}, "other_forms": [{"form": "[Ce(C₆H₄O₂)₂(H₂O)₃]⁻", "spin": "doublet", "shape": "capped trigonal prismatic", "donors": {"phenolic O of C₆H₄O₂": 4, "H₂O": 3}, "free_energy_above_it_with_no_outer_waters_kJ_per_mol": {"ωB97M-V": -6.2, "PBE0-D3(BJ)": -10.6, "r²SCAN-D4": -5.2, "LC-ωPBE-D3(BJ)": -11.8}}, {"form": "[Ce(C₆H₄O₂)₂(H₂O)₂]⁻", "spin": "doublet", "shape": "pentagonal pyramidal", "donors": {"phenolic O of C₆H₄O₂": 4, "H₂O": 2}, "free_energy_above_it_with_no_outer_waters_kJ_per_mol": {"ωB97M-V": -0.6, "PBE0-D3(BJ)": -6.8, "r²SCAN-D4": 1.4, "LC-ωPBE-D3(BJ)": -9.4}}], "forms_compared_with_outer_waters": {"about": "Each is from its own search, and as DFT left it. Their free energies are by ωB97M-V and the learned potential's vibrations, and are unsure by about 10 kJ/mol. ", "forms": [{"form": "[Ce(C₆H₄O₂)₂(H₂O)₄]⁻", "spin": "doublet", "shape": "square antiprismatic", "donors": {"phenolic O of C₆H₄O₂": 4, "H₂O": 4}, "free_energy_kJ_per_mol": 0}, {"form": "[Ce(C₆H₄O₂)₂(H₂O)₄]⁻", "spin": "doublet", "shape": "dodecahedral", "donors": {"phenolic O of C₆H₄O₂": 4, "H₂O": 4}, "free_energy_kJ_per_mol": 18}, {"form": "[Ce(C₆H₄O₂)₂(H₂O)₂]⁻", "spin": "doublet", "shape": "trigonal prismatic", "donors": {"phenolic O of C₆H₄O₂": 4, "H₂O": 2}, "free_energy_kJ_per_mol": 26}]}, "its_clusters_with_outer_waters": [{"hydrogen_bonds_given_to_the_outer_waters": 7, "hydrogen_bonds_taken_from_them": 10, "ωB97M-V_charge_on_them_e": -0.41, "B3LYP-D4_bonds_to_the_centre_Å": {"phenolic O of C₆H₄O₂": [2.428, 2.43, 2.485, 2.491], "H₂O": [2.644, 2.662, 2.734, 2.759]}, "ωB97M-V_chemical_potential_less_that_with_no_outer_waters_kJ_per_mol": -71.6}]}, {"species": "C₆H₄O₂²⁻", "spin": "singlet", "ωB97M-V_most_negative_donor's_charge_e": -0.92, "ωB97M-V_levels_eV": {"highest filled": -6.271, "lowest empty": 1.374}, "ωB97M-V_dipole_D": 12.17, "ωB97M-V_SMD_solvation_energy_kJ_per_mol": -926.7, "B3LYP-D4_zero_point_energy_kJ_per_mol": 218.0, "symmetry_number": 2, "searched": {"relaxations by the learned potential": 132, "constitutions ranked by DFT": 1, "forms that DFT began to relax": 3}, "its_clusters_with_outer_waters": [{"hydrogen_bonds_given_to_the_outer_waters": 0, "hydrogen_bonds_taken_from_them": 6, "ωB97M-V_charge_on_them_e": -0.68, "ωB97M-V_chemical_potential_less_that_with_no_outer_waters_kJ_per_mol": -67.7}, {"hydrogen_bonds_given_to_the_outer_waters": 0, "hydrogen_bonds_taken_from_them": 6, "ωB97M-V_charge_on_them_e": -0.68, "ωB97M-V_chemical_potential_less_that_with_no_outer_waters_kJ_per_mol": -67.4}, {"hydrogen_bonds_given_to_the_outer_waters": 0, "hydrogen_bonds_taken_from_them": 6, "ωB97M-V_charge_on_them_e": -0.65, "ωB97M-V_chemical_potential_less_that_with_no_outer_waters_kJ_per_mol": -65.4}]}, {"species": "[Ce(C₆H₄O₂)₂(C₆H₅O₂)(OH)]³⁻", "spin": "doublet", "spins_tried": ["doublet"], "ωB97M-V_⟨S²⟩": 0.751, "coordination_number": 6, "shape": "irregular, and nearest to octahedral", "opposite_each_other": ["OH and phenolic O of C₆H₄O₂"], "bonds_to_the_centre": [{"donor": "phenolic O of C₆H₅O₂", "B3LYP-D4_lengths_Å": [2.407], "ωB97M-V_bond_orders": [0.49]}, {"donor": "phenolic O of C₆H₄O₂", "B3LYP-D4_lengths_Å": [2.439, 2.441, 2.452, 2.471], "ωB97M-V_bond_orders": [0.47, 0.47, 0.45, 0.41]}, {"donor": "OH", "B3LYP-D4_lengths_Å": [2.326], "ωB97M-V_bond_orders": [0.71]}], "ωB97M-V_charges_e": {"Ce": 1.23, "C₆H₄O₂, on average": -1.4, "C₆H₅O₂": -0.83, "OH": -0.6}, "ωB97M-V_spin_on_the_centre": 1.01, "the_ligands'_movable_protons_are_on": {"phenolic O": 1}, "most_positive_proton": {"on": "O", "ωB97M-V_charge_e": 0.374, "B3LYP-D4_bond_length_Å": 1.011}, "ωB97M-V_levels_eV": {"highest filled": -6.723, "lowest empty": 0.768}, "ωB97M-V_dipole_D": 3.51, "ωB97M-V_SMD_solvation_energy_kJ_per_mol": -1416.9, "B3LYP-D4_zero_point_energy_kJ_per_mol": 729.4, "symmetry_number": 0.5, "searched": {"relaxations by the learned potential": 224, "constitutions ranked by DFT": 32, "forms that DFT began to relax": 17}, "other_forms": [{"form": "[Ce(C₆H₄O₂)₃]³⁻", "spin": "doublet", "shape": "octahedral", "donors": {"phenolic O of C₆H₄O₂": 6}, "free_energy_above_it_with_no_outer_waters_kJ_per_mol": {"ωB97M-V": -4.8, "PBE0-D3(BJ)": -15.0, "r²SCAN-D4": -5.5, "LC-ωPBE-D3(BJ)": -9.7}}], "B3LYP-D4_harmonic_wavenumbers_cm⁻¹": "13 29 34 39 45 46 54 66 78 90 98 124 142 148 160 168 185 191 195 209 217 248 313 315 320 333 359 407 431 476 477 484 493 504 509 577 584 585 587 589 591 599 600 605 746 749 751 760 761 763 782 791 794 844 856 862 869 870 871 880 919 928 943 962 968 982 1043 1043 1050 1102 1102 1108 1138 1138 1142 1217 1224 1227 1261 1278 1281 1286 1288 1307 1311 1348 1349 1383 1462 1462 1482 1510 1512 1520 1601 1602 1604 1607 1612 1638 2910 3145 3148 3150 3154 3161 3162 3165 3168 3176 3177 3179 3189 3861", "B3LYP-D4_atoms_Å": "Ce 0.000 0.000 0.000; O 1.123 1.390 1.678; C 1.516 2.588 1.252; C 1.777 3.665 2.115; C 2.164 4.925 1.624; C 2.301 5.120 0.249; C 2.050 4.055 -0.636; C 1.652 2.791 -0.170; O 1.370 1.767 -0.979; H 1.657 3.505 3.192; H 2.351 5.747 2.322; H 2.600 6.096 -0.146; H 2.146 4.202 -1.718; O -1.373 -0.830 1.879; C -0.752 -1.607 2.776; C -1.305 -1.923 4.027; C -0.621 -2.742 4.944; C 0.633 -3.255 4.609; C 1.205 -2.951 3.361; C 0.544 -2.131 2.429; O 1.056 -1.815 1.241; H -2.291 -1.517 4.275; H -1.076 -2.971 5.912; H 1.175 -3.894 5.313; H 2.190 -3.349 3.094; O -1.873 1.508 0.109; C -1.870 2.626 0.826; C -1.675 3.893 0.237; C -1.657 5.071 0.993; C -1.836 5.012 2.378; C -2.028 3.766 2.991; C -2.044 2.586 2.243; O -2.254 1.404 2.897; H -1.527 3.929 -0.846; H -1.495 6.031 0.496; H -1.821 5.922 2.983; H -2.162 3.694 4.075; O -0.459 -1.215 -1.929; H -0.536 -1.749 -2.727; H -1.928 0.590 2.393"}], "run_times": ["a search by a learned potential (OrbMol-v2, with a cheap continuum), with single points by B3LYP-D4 in C-PCM water in PySCF (46 atoms): 4,316 s on 16 vCPUs (Intel Xeon).", "relaxation of the likeliest forms by B3LYP-D4 in C-PCM water, in PySCF, 7 runs (40 to 49 atoms): 2,737 to 13,036 s each on 32 vCPUs (AMD EPYC, Intel Xeon).", "a search by a learned potential (OrbMol-v2, with a cheap continuum), with single points and forces by B3LYP-D4 in C-PCM water in PySCF, 2 runs (46 atoms): 4,143 to 4,167 s each on 16 vCPUs (AMD EPYC).", "a search by a learned potential (OrbMol-v2, with a cheap continuum and a closed-shell stand-in for the centre), with single points by B3LYP-D4 in C-PCM water in PySCF (43 atoms): 4,716 s on 16 vCPUs (Intel Xeon).", "a search by a learned potential, with no result as it passed its time limit, 3 runs: 5,404 s each on 16 vCPUs (AMD EPYC, Intel Xeon).", "a search by a learned potential (OrbMol-v2, with a cheap continuum and a closed-shell stand-in for the centre), with single points and forces by B3LYP-D4 in C-PCM water in PySCF, 2 runs (46 to 55 atoms): 4,200 to 9,220 s each on 32 vCPUs (Intel Xeon).", "a search by a learned potential (OrbMol-v2, with a cheap continuum), with single points by B3LYP-D4 in C-PCM water in PySCF, 2 runs (3 to 12 atoms): 18 to 85 s each on 8 vCPUs (AMD EPYC).", "relaxation of the likeliest forms by B3LYP-D4 in C-PCM water, in PySCF, 2 runs (3 to 12 atoms): 17 to 85 s each on 4 vCPUs (AMD EPYC).", "vibrations by B3LYP-D4 in C-PCM water, in PySCF, 2 runs (3 to 12 atoms): 5 to 221 s each on 4 vCPUs (AMD EPYC).", "def2-TZVPD single points in PySCF, in four functionals in SMD water, and in ωB97M-V also in C-PCM and a vacuum, 2 runs (3 to 12 atoms): 11 to 171 s each on 4 vCPUs (AMD EPYC).", "def2-TZVPD single points in PySCF, in four functionals in SMD water, and in ωB97M-V also in C-PCM and a vacuum, 17 runs (31 to 40 atoms): 1,303 to 4,003 s each on 16 vCPUs (AMD EPYC, Intel Xeon).", "def2-TZVPD single points in PySCF, in four functionals in SMD water, and in ωB97M-V also in C-PCM and a vacuum (28 atoms): 2,197 s on 8 vCPUs (AMD EPYC).", "vibrations by B3LYP-D4 in C-PCM water, in PySCF, 12 runs (31 to 40 atoms): 1,174 to 5,691 s each on 32 vCPUs (AMD EPYC, Intel Xeon).", "a search for forms with more bound waters by a learned potential (OrbMol-v2, with a cheap continuum), with single points by B3LYP-D4 in C-PCM water in PySCF (40 atoms): 615 s on 16 vCPUs (AMD EPYC).", "a search of outer waters by a learned potential (OrbMol-v2, with a cheap continuum), 6 runs (48 to 76 atoms): 1,015 to 1,671 s each on 32 vCPUs (AMD EPYC, Intel Xeon).", "relaxation with outer waters by B3LYP-D4 in C-PCM water, in PySCF, 5 runs (70 to 76 atoms): 2,463 to 5,426 s each on 32 vCPUs (AMD EPYC, Intel Xeon).", "a search of outer waters by a learned potential (OrbMol-v2, with a cheap continuum), with a closed-shell stand-in for the centre, 3 runs (70 to 76 atoms): 1,721 to 2,791 s each on 32 vCPUs (AMD EPYC, Intel Xeon).", "def2-TZVPD single points in PySCF, in three functionals in SMD water, 3 runs (70 to 76 atoms): 1,827 to 2,593 s each on 60 vCPUs (Intel Xeon).", "relaxation with outer waters in PySCF, with no result as it ran out of memory: 672 s on 32 vCPUs (AMD EPYC).", "relaxation with outer waters by B3LYP-D4 in C-PCM water, in PySCF (76 atoms): 4,924 s on 60 vCPUs (Intel Xeon).", "vibrations with outer waters by B3LYP-D4 in C-PCM water, in PySCF, 18 runs (48 to 76 atoms): 985 to 5,276 s each on 32 vCPUs (AMD EPYC, Intel Xeon).", "relaxation with outer waters by B3LYP-D4 in C-PCM water, in PySCF, 3 runs (48 atoms): 545 to 1,096 s each on 16 vCPUs (AMD EPYC).", "def2-TZVPD single points in PySCF, in three functionals in SMD water, 3 runs (48 atoms): 778 to 1,150 s each on 16 vCPUs (AMD EPYC, Intel Xeon).", "a search by a learned potential (OrbMol-v2, with a cheap continuum), with single points and forces by B3LYP-D4 in C-PCM water in PySCF (55 atoms): 5,868 s on 32 vCPUs (Intel Xeon).", "relaxation of the likeliest forms in PySCF, with no result as it passed its time limit, 2 runs: 14,404 s each on 32 vCPUs (AMD EPYC, Intel Xeon).", "def2-TZVPD single points in PySCF, in four functionals in SMD water, and in ωB97M-V also in C-PCM and a vacuum (40 atoms): 2,091 s on 32 vCPUs (AMD EPYC)."]}